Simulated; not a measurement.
{"material": "amorphous Hf₆₀Si₃₅Mg₅ oxide", "family": "amorphous high-κ oxides", "design": {"base": "Hf", "second": "Si", "second_percent": 35, "third": "Mg", "third_percent": 5, "fourth": null, "fourth_percent": 0, "nitrogen": 0}, "nominal_atomic_percent": {"Hf": 20.34, "Mg": 1.69, "O": 66.1, "Si": 11.86}, "method": "One cell of this glass, which learned potentials quenched from the melt and DFT then relaxed. One cell's values scatter about the glass's. Springs kept the hot anions from pairing. So fast a quench leaves more disorder than a real glass has, and the composition may really crystallise or unmix. VASP then calculated the cells in r²SCAN+rVV10 at one k-point, without spin. A cell counts as relaxed if no force is over 0.15 eV/Å. A learned potential proposes how the ions follow a strain or a field, and directions in which it slides are pinned. That can leave one cell's modulus a fifth too high. The moduli are Voigt's averages, an upper bound. Neighbours are counted within 1.32 times the cation's usual distance to its three nearest anions, and their means are over the cations. The mean bond length averages each kind of bond's median. The formation energy is from the elements' crystals and molecules, whose runs had their own cutoff and k-meshes, with no correction. The electrons' responses are plain r²SCAN's. The spectrum is of independent electrons on a finer mesh, with the empty bands raised by HSE06's shift. Tauc's line is fitted where α is 30,000 to 200,000 per cm, and no gap is given where it ends well below the cells' lowest transitions. The index is at 633 nm, from ε∞ in a finite field, with that spectrum's dispersion.", "check_against_measurements": {"summary": "Against measurements on dense films and bulk glasses of oxides and oxynitrides, this method's mean error, and its root-mean-square error in a change, were: density 1% low and 5% (45 cases); Young's modulus 18% low and 21% (29 cases); index 1% high and 3% (34 cases); dielectric constant κ 3% low and 37% (76 cases); Tauc gap 13% low and 23% (31 cases, and 1 with no value). Over amorphous materials of all sorts, they were 1% high and 2% for 50 bond lengths, and 1% high and 13% for 53 coordination numbers. No formation energy or thermal conductivity was compared.", "properties": {"density": {"bar": "met", "least_change_taken_as_resolved": "12%"}, "Young's modulus": {"bar": "missed, with an error in a change of 21% (23% among films), against a bar of 11% and 64% for predicting no change", "least_change_taken_as_resolved": "26%"}, "refractive index": {"bar": "missed, with an error in a change of 4.1% among films, against a bar of 3.5% and 19% for predicting no change", "least_change_taken_as_resolved": "7%"}, "dielectric constant κ": {"bar": "missed, with an error in a change of 37% (45% among films), against a bar of 15% and 90% for predicting no change", "least_change_taken_as_resolved": "57%"}, "Tauc gap": {"bar": "missed, with an error in a change of 23%, against a bar of 9% and 39% for predicting no change", "least_change_taken_as_resolved": "26%"}, "mean bond length": {"bar": "missed, with an error in a change of 2.7% among films, against a bar of 2% and 22% for predicting no change", "least_change_taken_as_resolved": "4%"}, "mean coordination number": {"bar": "missed, with an error in a change of 13% (15% among films), against a bar of 10% and 69% for predicting no change", "least_change_taken_as_resolved": "17%"}}}, "atoms_in_the_cell": {"Hf": 20, "Mg": 2, "O": 66, "Si": 12}, "density_g_per_cm3": 6.727, "youngs_modulus_gpa": 138.153, "mean_coordination": 5.441, "mean_bond_length_angstrom": 1.98, "formation_energy_ev_per_atom": -3.407, "static_dielectric_constant": 11.827, "refractive_index": 1.875, "tauc_gap_ev": 5.841, "bulk_modulus_gpa": 108.39, "shear_modulus_gpa": 53.649, "electronic_dielectric_constant": 3.437, "hse06_gap_between_levels_at_gamma_ev": 5.816, "failures": [], "structure_from_the_learned_potential": {"cubic_cell_side_angstrom": 10.751, "positions_angstrom": {"Hf": [[2.947, 10.695, 9.165], [7.004, 5.136, 8.957], [4.631, 5.312, 6.645], [7.833, 7.066, 6.461], [1.189, 0.935, 1.067], [3.781, 6.041, 0.812], [2.239, 8.151, 7.258], [1.042, 1.098, 6.655], [7.74, 8.946, 3.524], [6.655, 1.505, 3.498], [5.883, 1.934, 9.325], [2.896, 0.201, 3.853], [7.019, 4.341, 1.385], [4.24, 4.525, 3.568], [1.506, 7.912, 2.404], [6.52, 7.586, 1.042], [5.502, 8.736, 8.887], [2.716, 3.417, 8.914], [4.038, 2.147, 1.416], [10.517, 3.788, 10.619]], "Mg": [[9.654, 6.611, 1.279], [4.802, 7.743, 4.059]], "O": [[1.184, 7.17, 8.62], [4.983, 0.065, 9.091], [8.921, 3.833, 9.389], [0.667, 5.563, 5.603], [5.643, 3.243, 2.639], [1.473, 8.281, 4.481], [0.154, 5.747, 10.714], [2.717, 4.466, 6.979], [9.98, 4.153, 3.92], [6.815, 10.478, 4.622], [4.706, 3.47, 5.415], [6.671, 9.345, 10.681], [1.316, 10.051, 10.201], [10.115, 0.094, 0.683], [0.824, 2.937, 6.017], [9.097, 6.446, 5.018], [2.17, 7.294, 0.447], [2.243, 10.17, 7.25], [3.295, 6.917, 2.641], [9.634, 9.236, 4.194], [7.31, 2.593, 5.08], [2.449, 4.286, 4.316], [0.128, 6.443, 2.983], [4.134, 2.79, 10.18], [4.252, 9.589, 4.802], [4.234, 2.422, 7.776], [1.857, 9.92, 2.369], [5.64, 5.761, 1.878], [8.239, 7.609, 2.098], [3.472, 4.204, 1.646], [0.938, 0.005, 4.876], [9.146, 4.626, 1.471], [2.614, 5.276, 9.923], [3.096, 0.669, 0.369], [6.866, 5.001, 6.501], [5.735, 9.298, 6.989], [0.162, 8.758, 6.588], [8.064, 2.746, 2.525], [10.078, 0.31, 7.345], [5.041, 4.959, 8.553], [5.376, 0.956, 6.078], [7.573, 0.914, 9.988], [3.689, 7.057, 6.6], [6.589, 7.078, 8.205], [8.439, 8.85, 7.07], [6.816, 7.868, 4.934], [4.681, 1.003, 3.212], [7.52, 0.0, 2.114], [9.133, 3.586, 6.714], [10.574, 2.596, 1.699], [2.938, 1.462, 5.539], [1.922, 1.602, 8.398], [4.986, 5.915, 4.67], [5.848, 8.543, 2.595], [7.506, 5.984, 0.024], [10.667, 8.29, 0.921], [6.902, 2.919, 7.845], [4.972, 7.291, 10.486], [1.412, 2.685, 10.572], [8.939, 5.85, 7.944], [5.728, 1.177, 0.761], [3.493, 8.695, 8.816], [0.449, 4.153, 8.552], [9.833, 9.135, 9.224], [2.333, 1.726, 2.594], [6.514, 3.634, 10.446]], "Si": [[1.655, 4.267, 5.712], [0.272, 9.252, 4.97], [9.76, 9.512, 7.641], [1.45, 6.436, 9.995], [6.994, 0.141, 0.534], [7.526, 3.438, 6.421], [5.556, 10.149, 5.662], [10.349, 5.711, 4.369], [10.576, 9.528, 10.618], [9.529, 3.432, 2.577], [4.276, 2.106, 6.199], [9.683, 4.397, 8.005]]}}, "structure_relaxed_by_dft": {"cubic_cell_side_angstrom": 10.735, "positions_angstrom": {"Hf": [[2.957, 10.712, 9.152], [7.0, 5.127, 8.961], [4.632, 5.303, 6.649], [7.793, 7.06, 6.446], [1.184, 0.918, 1.064], [3.788, 6.026, 0.786], [2.236, 8.158, 7.255], [1.034, 1.1, 6.649], [7.736, 8.934, 3.516], [6.625, 1.505, 3.476], [5.88, 1.938, 9.311], [2.882, 0.2, 3.856], [7.004, 4.337, 1.395], [4.227, 4.576, 3.547], [1.516, 7.882, 2.404], [6.518, 7.583, 1.038], [5.483, 8.722, 8.875], [2.719, 3.42, 8.897], [4.022, 2.146, 1.419], [10.489, 3.761, 10.601]], "Mg": [[9.644, 6.592, 1.275], [4.812, 7.747, 4.052]], "O": [[1.171, 7.178, 8.616], [4.996, 0.063, 9.096], [8.893, 3.852, 9.365], [0.648, 5.564, 5.608], [5.625, 3.255, 2.647], [1.508, 8.259, 4.495], [0.165, 5.715, 10.706], [2.711, 4.458, 6.965], [9.951, 4.148, 3.91], [6.819, 10.472, 4.609], [4.687, 3.484, 5.396], [6.684, 9.334, 10.657], [1.299, 10.06, 10.167], [10.086, 0.065, 0.708], [0.816, 2.934, 5.991], [9.046, 6.432, 4.993], [2.18, 7.282, 0.454], [2.253, 10.175, 7.23], [3.3, 6.855, 2.646], [9.641, 9.183, 4.18], [7.299, 2.591, 5.055], [2.437, 4.303, 4.297], [0.125, 6.436, 2.986], [4.128, 2.752, 10.159], [4.247, 9.583, 4.793], [4.225, 2.404, 7.758], [1.858, 9.884, 2.37], [5.625, 5.768, 1.879], [8.234, 7.601, 2.089], [3.479, 4.196, 1.619], [0.928, 0.0, 4.873], [9.138, 4.603, 1.459], [2.619, 5.28, 9.891], [3.093, 0.655, 0.377], [6.848, 4.986, 6.491], [5.727, 9.296, 6.982], [0.162, 8.746, 6.591], [8.037, 2.735, 2.51], [10.059, 0.312, 7.353], [5.033, 4.904, 8.563], [5.377, 0.97, 6.039], [7.58, 0.934, 9.982], [3.692, 7.047, 6.647], [6.545, 7.044, 8.168], [8.415, 8.837, 7.053], [6.781, 7.885, 4.926], [4.661, 0.999, 3.202], [7.528, 10.723, 2.118], [9.121, 3.59, 6.699], [10.557, 2.571, 1.698], [2.926, 1.461, 5.528], [1.911, 1.616, 8.384], [4.983, 5.933, 4.692], [5.836, 8.549, 2.58], [7.498, 5.971, 0.04], [10.672, 8.254, 0.915], [6.89, 2.894, 7.817], [4.982, 7.275, 10.447], [1.421, 2.685, 10.563], [8.922, 5.857, 7.919], [5.738, 1.179, 0.789], [3.474, 8.711, 8.819], [0.452, 4.138, 8.548], [9.805, 9.101, 9.217], [2.321, 1.716, 2.588], [6.513, 3.622, 10.443]], "Si": [[1.648, 4.268, 5.698], [0.287, 9.221, 4.97], [9.735, 9.495, 7.636], [1.445, 6.432, 9.984], [7.003, 0.144, 0.539], [7.514, 3.428, 6.4], [5.56, 10.14, 5.646], [10.317, 5.704, 4.367], [10.56, 9.498, 10.604], [9.51, 3.409, 2.573], [4.27, 2.111, 6.174], [9.677, 4.406, 7.985]]}}, "run_times": ["melt and quench on the learned potential PET-MAD-S 1.6 (with VASP's single points, to correct its pressure), 6 runs (100 to 103 atoms): 5,166 to 7,482 s each on 4 vCPUs (AMD EPYC).", "r²SCAN+rVV10 relaxation in VASP, 6 runs (100 to 103 atoms): 341 to 962 s each on 16 vCPUs (AMD EPYC, Intel Xeon).", "r²SCAN response to a field in VASP, 4 runs (100 to 103 atoms): 939 to 3,522 s each on 16 vCPUs (AMD EPYC, Intel Xeon).", "r²SCAN+rVV10 force constants in VASP, 4 runs (100 to 103 atoms): 435 to 1,036 s each on 16 vCPUs (AMD EPYC, Intel Xeon).", "r²SCAN+rVV10 elastic constants in VASP, 6 runs (100 to 103 atoms): 742 to 2,308 s each on 16 vCPUs (AMD EPYC, Intel Xeon).", "HSE06 levels in VASP, 4 runs (100 to 103 atoms): 168 to 272 s each on 16 vCPUs (AMD EPYC).", "r²SCAN optical spectrum in VASP, 4 runs (100 to 103 atoms): 667 to 749 s each on 16 vCPUs (AMD EPYC, Intel Xeon)."]}